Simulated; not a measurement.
{"formula": "Mg4MnO5", "space_group": "C2/m", "property": "band gap and magnetic moments under pressure", "method": {"name": "r²SCAN+U (U = 1.7 eV on Mn), from cells of slightly less and more volume with the shape and atoms relaxed, at 0 K", "program": "dft", "known_error": "In our tests of r²SCAN on nine mostly stiff crystals without moments, the gap's dE/d ln V was on average 1.0 eV from the measured one and its dE/dP 7 meV per GPa, though a soft crystal's error per GPa can be many times that, and those tests say nothing of a magnet's slopes."}, "notes": ["The remaining notes are on the crystal's structure and ground state.", "In our tests on oxides of divalent Mn or Ni, the gap in r²SCAN with a U was mostly too narrow, by up to 1.8 eV.", "r²SCAN+U can choose the wrong magnetic order, or give one to a crystal that really has none."], "structure": {"cell": {"a": 10.002, "b": 3.003, "c": 7.392, "beta": 119.58}, "sites": [["Mg", "4i", 0.2003, 0, 0.7976], ["Mg", "4i", 0.401, 0, 0.5989], ["Mn", "2a", 0, 0, 0], ["O", "2c", 0, 0, 0.5], ["O", "4i", 0.2032, 0, 0.3067], ["O", "4i", 0.395, 0, 0.1066]], "relaxed_in": "r²SCAN+U (U = 1.7 eV on Mn)", "starting_structure": "a calculated one from the Alexandria database"}, "values": {"gap_slope_with_pressure_meV_per_GPa": 29.3, "gap_slope_with_log_volume_eV": -4.82, "least_direct_gap_slope_with_log_volume_eV": -5.1, "log_moment_slope_with_log_volume": 0.07, "hydrostatic_bulk_modulus_GPa": 165}, "ground_state": {"method": "r²SCAN+U", "program": "dft", "energy_above_hull_meV_per_atom": 16, "band_gap_eV": 3.3, "magnetic_order": "antiferromagnetic"}, "notes_on_the_results": {"notes": ["With 2% less and more volume (steps of 0.02 in ln V), and the shape and atoms relaxed, in the same magnetic order, the pressure changes by +3.43 and −3.16 GPa, which is a bulk modulus of 165 GPa. Each 1% of volume changes a by 0.32%, b by 0.34% and c by 0.33%, and the angles too.", "The r²SCAN+U gap changes by +98 meV when squeezed and by −95 meV when stretched, so dE/d ln V is −4.82 eV and dE/dP is 29.3 meV per GPa.", "The least direct gap changes by +103 meV when squeezed and by −101 meV when stretched, so its dE/d ln V is −5.10 eV and its dE/dP is 31.0 meV per GPa.", "The integral of the spin density's size, which is 0.49 μB per atom, changes by −0.15% when squeezed and by +0.14% when stretched, so d ln m/d ln V is 0.07."]}, "run_times": {"this_property": ["r²SCAN+U relaxation in a fixed cell, 9 runs (20 atoms, 210 k-points, spin-polarised): from 22 s (1 step) to 33 s (3 steps) on 16 vCPUs (AMD EPYC), summing to 4.2 min.", "r²SCAN+U single point with band energies, 3 runs (20 atoms, 210 k-points, bands at 107 k-points, spin-polarised): 20 to 28 s each on 16 vCPUs (AMD EPYC), summing to 75 s.", "Together these used 86 vCPU-minutes."]}}